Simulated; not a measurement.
{"formula": "CaY5", "space_group": "P4/mmm", "property": "a calculation that gave no result", "of": {"calculation": "magnetocrystalline anisotropy", "settings": {"functional": "r2SCAN", "self-consistent": false}}, "method": {"name": "magnetocrystalline anisotropy, for the crystal as relaxed in r²SCAN", "program": "dft"}, "notes": ["The remaining notes are on the crystal's structure and ground state.", "r²SCAN can give a metal moments that are too large, or that the real one lacks, and can choose the wrong order."], "caution": "The crystal's structure or ground state is in some doubt; see the notes after the results.", "structure": {"cell": {"a": 3.717, "c": 15.181}, "sites": [["Ca", "1a", 0, 0, 0], ["Y", "1d", 0.5, 0.5, 0.5], ["Y", "2g", 0, 0, 0.3434], ["Y", "2h", 0.5, 0.5, 0.1889]], "relaxed_in": "r²SCAN", "starting_structure": "a calculated one from the Alexandria database"}, "ground_state": {"method": "r²SCAN", "program": "dft", "energy_above_hull_meV_per_atom": 58, "magnetic_order": "antiferromagnetic"}, "notes_on_the_results": {"notes": ["The anisotropy is not settled, since the spins' response to spin–orbit coupling could not be solved.", "The remaining notes are on the crystal's structure and ground state.", "Another structure of this formula, one from Alexandria in space group Cm, lies 18 meV per atom below the crystal."]}, "run_times": {"this_calculation": ["r²SCAN single point with force-theorem magnetic anisotropy, stopped by an error (6 atoms, 200 k-points, spin-polarised): 2.0 min on 16 vCPUs (Intel Xeon)."]}}